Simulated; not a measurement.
{"formula": "KAg2Br4", "space_group": "C2/c", "property": "magnetic ground state among collinear orders", "method": {"name": "r²SCAN+rVV10", "program": "dft", "known_error": "On oxides and halides that come out as metals without a U in our tests, it told rightly whether a magnet has a net moment or is an antiferromagnet in 25 of 44, and gave moments to 32 of 38 that have no magnetic order. Its competing phases and elements may have used any of our builds. Put on one zero, their energies agreed within 0.13 meV per atom in nine of ten, but about one magnetic run in fifty ended in another state."}, "notes": ["The moments are spins alone, and a site's is that within a sphere whose radius is about 0.4 of its atom's shortest bond.", "A label such as Ag2 counts that element's sites, in the structure's order.", "Without a U, r²SCAN+rVV10 can turn an insulating oxide or halide with moments into a metal.", "r²SCAN+rVV10 can give a metal moments that are too large, or that the real one lacks, and can choose the wrong order."], "caution": "Some of these results are doubtful; see the notes after them.", "structure": {"cell": {"a": 10.164, "b": 10.729, "c": 8.28, "beta": 114.18}, "sites": [["K", "4e", 0, 0.4779, 0.25], ["Ag", "4a", 0, 0, 0], ["Ag", "4c", 0.25, 0.25, 0], ["Br", "8f", 0.0124, 0.2548, 0.5199], ["Br", "8f", 0.2184, 0.0158, 0.8844]], "relaxed_in": "r²SCAN+rVV10", "starting_structure": "a calculated one from the Alexandria database"}, "values": {"magnetic_order": "antiferromagnetic", "kind_of_order_is_decided_in_this_method": false, "net_moment_μB_per_formula_unit": 0.0, "site_moments_μB": {"Ag2": [0.21, -0.21], "Br1": [0.08, -0.08], "Br2": [0.09, -0.09]}, "list_of_orders": [{"order": "the ground state's order (spins opposed in none of the Ag2–Ag2 pairs at 5.07 Å and all at 6.78 Å)", "energy_meV_per_magnetic_atom": -8.3}, {"order": "spins opposed in all of the Ag2–Ag2 pairs at 5.07 Å and none at 6.78 Å", "energy_meV_per_magnetic_atom": -8.0}, {"order": "parallel spins", "energy_meV_per_magnetic_atom": 0}, {"order": "spins opposed in half of the Ag2–Ag2 pairs at 5.07 Å and half at 6.78 Å", "energy_meV_per_magnetic_atom": 0.1}]}, "ground_state": {"method": "r²SCAN+rVV10", "program": "dft", "energy_above_hull_meV_per_atom": 68}, "notes_on_the_results": {"notes": ["By their coarse meshes of k-points, the list's energies can be several meV off.", "The magnetic order is undecided, since the lowest states are too close to rank with confidence. One of them has a net moment of 0.9 μB per formula unit, and the values are for another. Spins are parallel out to 5.07 Å, and opposed in all of the Ag2–Ag2 pairs at 6.78 Å and in all at 7.39 Å. The spins form alternating (010) layers, 5.4 Å apart.", "This is the lowest state found from 14 collinear starts. The list's distances and energies, per magnetic atom, are from rougher runs with fewer k-points, on the structure relaxed from parallel spins. With the full k-points, and relaxed only where that promised a gain, this state lies 2.9 meV per magnetic atom below parallel spins. Relaxing this order promised next to no gain, so its structure is the one to which the parallel start relaxed. The list leaves out further states, from +0.5 up. The atoms that count as magnetic here are half of the Ag."]}}